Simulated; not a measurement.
{"formula": "BaGa(BO3)F2", "space_group": "P6_3/m", "property": "Seebeck coefficient against doping and temperature", "of": {"carriers": "electrons"}, "method": {"name": "Boltzmann equation at a constant relaxation time, on HSE06's bands with spin–orbit coupling, as our own script fitted them to its levels and r²SCAN's", "program": "The DFT code and BoltzTraP2 26.3.1", "known_error": "In our only tests with gaps over 1 eV in r²SCAN, on three oxides and TiCoSb, whose gaps reach 2.2 eV, it fell short of all 14 measured coefficients, typically by a third. Our checks add no k-points between the lines that a note describes, so a value can occasionally be off by several times what they show, above all where many bands cross near an edge, as in a supercell."}, "notes": ["Each mass is that of one parabolic band with as many electrons and the same conductivity or Seebeck coefficient.", "The values without an axis are for grains of all orientations side by side.", "While one sign of carrier conducts, the coefficient depends on how the relaxation time changes with energy, and not on its length. The second set of values has scattering in proportion to the density of states, which in doped crystals missed measurements by more, nearly always falling short, and sometimes had the wrong sign.", "The highest power factor is sought among the dopings of 10¹⁷ to 10²¹ per cm³ that give the coefficient the carriers' own sign, and leave the Fermi level within 0.5 eV of the gap.", "Doping only moves the Fermi level in the static crystal's bands, which is crude at 10²¹ per cm³. Phonon drag and polarons are left out, and whether the crystal can be so doped or so heated isn't calculated.", "The remaining notes are on the crystal's structure and ground state.", "The gap in r²SCAN is typically 20 to 30% too narrow, by our tests."], "caution": "Some of these results are doubtful; see the notes after them.", "values": {"net_doping_per_cm3": [1e+18, 1e+19, 1e+20, 1e+21], "seebeck_coefficient_microvolt_per_K": {"300 K": [-399, -208, -66, null], "600 K": [-489, -294, -121, null], "900 K": [-543, -346, -163, null]}, "seebeck_coefficient_with_scattering_by_density_of_states_microvolt_per_K": {"300 K": [-354, -168, -42, null], "600 K": [-442, -248, -84, null], "900 K": [-493, -297, -119, null]}, "seebeck_coefficient_by_axis_microvolt_per_K": {"a": {"300 K": [-399, -208, -66, null], "600 K": [-489, -293, -121, null], "900 K": [-542, -346, -162, null]}, "c": {"300 K": [-399, -209, -66, null], "600 K": [-490, -294, -121, null], "900 K": [-543, -346, -163, null]}}, "conductivity_over_relaxation_time_1e18_per_ohm_m_s": {"300 K": [0.058, 0.57, 5.5, null], "600 K": [0.056, 0.56, 5.4, null], "900 K": [0.054, 0.54, 5.3, null]}, "conductivity_over_relaxation_time_by_axis_1e18_per_ohm_m_s": {"a": {"300 K": [0.058, 0.58, 5.5, null], "600 K": [0.056, 0.56, 5.4, null], "900 K": [0.054, 0.54, 5.3, null]}, "c": {"300 K": [0.057, 0.57, 5.5, null], "600 K": [0.056, 0.56, 5.4, null], "900 K": [0.054, 0.54, 5.3, null]}}, "fermi_level_above_the_conduction_band_bottom_eV": {"300 K": [-0.05, 0.02, 0.16, null], "600 K": [-0.16, -0.04, 0.14, null], "900 K": [-0.29, -0.11, 0.12, null]}, "conductivity_mass_in_electron_masses": {"300 K": [0.49, 0.49, 0.51, null], "600 K": [0.5, 0.5, 0.52, null], "900 K": [0.52, 0.52, 0.54, null]}, "seebeck_mass_in_electron_masses": {"300 K": [0.48, 0.48, 0.49, null], "600 K": [0.48, 0.48, 0.49, null], "900 K": [0.49, 0.49, 0.49, null]}, "highest_power_factor_over_relaxation_time_1e10_W_per_m_K2_s": {"300 K": 2.9, "600 K": 7.9, "900 K": 14}, "doping_at_that_power_factor_per_cm3": {"300 K": 3e+19, "600 K": 9e+19, "900 K": 2e+20}, "seebeck_coefficient_at_that_power_factor_microvolt_per_K": {"300 K": -129, "600 K": -131, "900 K": -134}, "gap_of_these_bands_eV": 7.21}, "structure": {"cell": {"a": 4.894, "c": 9.579}, "sites": [["Ba", "2b", 0, 0, 0], ["Ga", "2c", "1/3", "2/3", 0.25], ["B", "2d", "2/3", "1/3", 0.25], ["O", "6h", 0.3753, 0.0652, 0.25], ["F", "4f", "1/3", "2/3", 0.0457]], "relaxed_in": "r²SCAN", "starting_structure": "a measured one from the Crystallography Open Database"}, "ground_state": {"method": "r²SCAN", "program": "dft", "energy_above_hull_meV_per_atom": 0, "magnetic_order": "none"}, "notes_on_the_results": {"notes": ["The bands are r²SCAN's, corrected by a fit to HSE06's own levels at 38 k-points. Near the edges the fit misses a point that is left out of it by about 1 meV, on average.", "The bands have a gap of 7.21 eV, against a gap of 6.02 eV in r²SCAN with spin–orbit coupling.", "Within 0.3 eV of their bottom, the conduction bands have minima at Γ (one valley).", "The sums count the calculated bands' states within 1.2 eV of the band edges, with BoltzTraP2's limit on the Fermi function's argument (fd._FD_XMAX) set to 60. For the second set, our script finds the mean squared velocity at each energy in bins of 0.005 meV, on up to eight randomly shifted k-meshes.", "BoltzTraP2 interpolated the bands from 297 k-points that symmetry leaves distinct, and misses further points near the edges by about 1 meV. The crystal's lattice planes lie up to 9.6 Å apart, so each k-point near a band edge was put on a line of 16 across the zone, at right angles to those planes. As a check, the sums were repeated with lines of half as many, and with a Fourier series that is smoother from one line to the next, each time with other random shifts. That changes the given tables of Seebeck coefficients and conductivities by 2% or less, with a coefficient's size taken as at least 86 μV/K and at most 500.", "A null Seebeck coefficient at one doping is where the Fermi level would lie over 0.5 eV beyond the gap, which wasn't calculated."]}, "run_times": {"this_property": ["r²SCAN+SOC single point with band energies, 4 runs (16 atoms, 75 k-points): from 7 s (bands at 3 k-points) to 37 s (bands at 108 k-points) on 16 vCPUs (AMD EPYC), summing to 69 s.", "Gaussian-process model of a hybrid's correction to the bands, 3 runs: 1 s each on 4 vCPUs, summing to 3 s.", "HSE06+SOC single point with band energies, 2 runs (16 atoms, 32 k-points, light settings): 1.9 min (bands at 12 k-points) and 2.4 min (bands at 18 k-points) on 16 vCPUs (AMD EPYC).", "r²SCAN+SOC single point with band energies, 2 runs (16 atoms, 75 k-points, bands at 98 k-points): 59 to 63 s each on 16 vCPUs (Intel Xeon).", "BoltzTraP2, band interpolation and Boltzmann transport, 3 runs (16 atoms, 12 bands): from 41 s (297 irreducible k-points) to 49 s (173 irreducible k-points) on 4 vCPUs (Intel Xeon), summing to 2.2 min.", "BoltzTraP2, band interpolation and search for valleys (16 atoms, 12 bands, 107 irreducible k-points): 3 s on 4 vCPUs (Intel Xeon).", "Together these used 2.2 vCPU-hours."]}}